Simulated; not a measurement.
{"formula": "Ag2S", "space_group": "Cmcm", "property": "Seebeck coefficient against doping and temperature", "of": {"carriers": "electrons"}, "method": {"name": "Boltzmann equation at a constant relaxation time, on HSE06's bands with spin–orbit coupling, as our own script fitted them to its levels and r²SCAN's", "program": "The DFT code and BoltzTraP2 26.3.1", "known_error": "In our only tests with gaps over 1 eV in r²SCAN, on three oxides and TiCoSb, whose gaps reach 2.2 eV, it fell short of all 14 measured coefficients, typically by a third."}, "notes": ["BoltzTraP2 interpolated the bands from 504 k-points that symmetry leaves distinct, and misses further points near the edges by about 2 meV.", "Each mass is that of one parabolic band with as many electrons and the same conductivity or Seebeck coefficient.", "The values without an axis are for grains of all orientations side by side.", "While one sign of carrier conducts, the coefficient depends on how the relaxation time changes with energy, and not on its length. The second set of values has scattering in proportion to the density of states, which in doped crystals missed measurements by more, nearly always falling short, and sometimes had the wrong sign.", "Doping only moves the Fermi level in the static crystal's bands, which is crude at 10²¹ per cm³. Phonon drag and polarons are left out, and whether the crystal can be so doped or so heated isn't calculated.", "The remaining notes are on the crystal's structure and ground state.", "r²SCAN puts Cu's and Ag's filled d levels too high, so such a compound's gap is typically 0.6 to 1.1 eV too narrow, and can close."], "caution": "The crystal's structure or ground state is in some doubt; see the notes after the results.", "structure": {"cell": {"a": 4.761, "b": 6.962, "c": 7.379}, "sites": [["Ag", "4a", 0, 0, 0], ["Ag", "4c", 0, 0.3869, 0.25], ["S", "4c", 0, 0.775, 0.25]], "relaxed_in": "r²SCAN", "starting_structure": "a calculated one from the Materials Project"}, "values": {"net_doping_per_cm3": [1e+18, 1e+19, 1e+20, 1e+21], "seebeck_coefficient_microvolt_per_K": {"300 K": [-403, -213, -73, -38], "600 K": [-502, -308, -142, -73], "900 K": [-576, -381, -205, -103]}, "seebeck_coefficient_with_scattering_by_density_of_states_microvolt_per_K": {"300 K": [-349, -166, -38, -13], "600 K": [-442, -248, -81, -22], "900 K": [-496, -300, -120, -32]}, "seebeck_coefficient_by_axis_microvolt_per_K": {"a": {"300 K": [-406, -216, -64, -38], "600 K": [-497, -301, -130, -71], "900 K": [-565, -369, -193, -100]}, "b": {"300 K": [-394, -205, -87, -37], "600 K": [-507, -313, -152, -70], "900 K": [-584, -388, -211, -99]}, "c": {"300 K": [-407, -217, -75, -40], "600 K": [-509, -314, -149, -78], "900 K": [-590, -394, -220, -110]}}, "conductivity_over_relaxation_time_1e18_per_ohm_m_s": {"300 K": [0.086, 0.84, 7.5, 67], "600 K": [0.079, 0.78, 7.3, 66], "900 K": [0.074, 0.74, 7.1, 65]}, "conductivity_over_relaxation_time_by_axis_1e18_per_ohm_m_s": {"a": {"300 K": [0.12, 1.2, 11, 79], "600 K": [0.11, 1.1, 10, 78], "900 K": [0.1, 1.0, 9.4, 77]}, "b": {"300 K": [0.077, 0.73, 6.5, 62], "600 K": [0.069, 0.68, 6.7, 62], "900 K": [0.067, 0.67, 6.7, 61]}, "c": {"300 K": [0.057, 0.56, 5.3, 59], "600 K": [0.054, 0.54, 5.3, 58], "900 K": [0.054, 0.54, 5.3, 57]}}, "fermi_level_above_the_conduction_band_bottom_eV": {"300 K": [-0.06, 0.01, 0.14, 0.47], "600 K": [-0.17, -0.05, 0.12, 0.46], "900 K": [-0.31, -0.13, 0.09, 0.44]}, "conductivity_mass_in_electron_masses": {"300 K": [0.33, 0.34, 0.38, 0.42], "600 K": [0.36, 0.36, 0.38, 0.43], "900 K": [0.38, 0.38, 0.39, 0.43]}, "seebeck_mass_in_electron_masses": {"300 K": [0.49, 0.5, 0.54, 1.3], "600 K": [0.54, 0.54, 0.61, 1.3], "900 K": [0.63, 0.64, 0.72, 1.2]}, "highest_power_factor_over_relaxation_time_1e10_W_per_m_K2_s": {"300 K": 9.6, "600 K": 35, "900 K": 68}, "doping_at_that_power_factor_per_cm3": {"300 K": 1e+21, "600 K": 1e+21, "900 K": 1e+21}, "seebeck_coefficient_at_that_power_factor_microvolt_per_K": {"300 K": -38, "600 K": -73, "900 K": -103}, "with_a_coefficient_of_at_least_100_microvolt_per_K": {"highest_power_factor_over_relaxation_time_1e10_W_per_m_K2_s": {"300 K": 4.4, "600 K": 20}, "doping_at_that_power_factor_per_cm3": {"300 K": 3e+19, "600 K": 3e+20}, "seebeck_coefficient_at_that_power_factor_microvolt_per_K": {"300 K": -136, "600 K": -100}}, "gap_of_these_bands_eV": 2.09}, "ground_state": {"method": "r²SCAN", "program": "dft", "energy_above_hull_meV_per_atom": 0, "magnetic_order": "none"}, "notes_on_the_results": {"notes": ["The bands are r²SCAN's, corrected by a fit to HSE06's own levels at 77 k-points. Near the edges the fit misses a point that is left out of it by about 11 meV, on average.", "The bands have a gap of 2.09 eV, against a gap of 1.48 eV in r²SCAN with spin–orbit coupling.", "Within 0.3 eV of their bottom, the conduction bands have minima at a point near k = (0, 0.1, 0) (2 valleys) and at Γ (one valley, 0.13 eV higher). Here k is in the reciprocal axes of the conventional cell. Valleys with a barrier of under 15 meV between them count as one.", "The highest power factor is sought among the dopings of 10¹⁷ to 10²¹ per cm³ that give the coefficient the carriers' own sign, and leave the Fermi level within 0.5 eV of the gap. At 300, 600 and 900 K it is still rising at one of those limits. At 300 and 600 K its coefficient is under 100 μV/K in size, so the carriers' own conduction of heat would leave a poor thermoelectric.", "The remaining notes are on the crystal's structure and ground state.", "The crystal's relaxation began in space group P2_1/c with 12 atoms in the primitive cell, and ended within 0.03 Å of the higher symmetry of space group Cmcm.", "Only estimates put some other structures of this formula higher, so one may still be lower. They rest partly on a stored DFT result in the DFT code's r²SCAN+rVV10, shifted by a fit to the scale of the DFT code's r²SCAN, and partly on a structure that a learned potential relaxed, and DFT didn't."]}, "run_times": {"this_property": ["r²SCAN+SOC single point with band energies, 5 runs (6 atoms, 96 k-points): from 12 s (bands at 75 k-points) to 18 s (bands at 127 k-points) on 16 vCPUs (AMD EPYC), summing to 76 s.", "r²SCAN+SOC single point with band energies, 3 runs (6 atoms, 96 k-points): from 14 s (bands at 12 k-points) to 19 s (bands at 27 k-points) on 4 vCPUs (AMD EPYC), summing to 48 s.", "Gaussian-process model of a hybrid's correction to the bands, 4 runs: 2 to 3 s each on 4 vCPUs (AMD EPYC), summing to 9 s.", "HSE06+SOC single point with band energies, 3 runs (6 atoms, 32 k-points, light settings): from 53 s (bands at 20 k-points) to 60 s (bands at 25 k-points) on 16 vCPUs (AMD EPYC), summing to 2.8 min.", "BoltzTraP2, band interpolation and Boltzmann transport (6 atoms, 6 bands, 504 irreducible k-points): 8 s on 4 vCPUs (AMD EPYC).", "BoltzTraP2, band interpolation and search for valleys (6 atoms, 6 bands, 504 irreducible k-points): 6 s on 4 vCPUs (AMD EPYC).", "Together these used 69 vCPU-minutes."]}}